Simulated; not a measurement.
{"material": "amorphous SiO₂/largely crystalline HfO₂ with an oxide layer of 75% B and 25% Li", "family": "dipole layers between amorphous silica and largely crystalline hafnia", "design": {"dopant": "Li", "codopant": "B", "share": 75}, "added_cations_1e14_per_cm2": {"B": 5.44, "Li": 1.81}, "method": "Learned potentials made this structure. NEP89 quenched the two films, and PET-MAD relaxed them, and then, with every mass set to 25 u, melted the middle of the stack at 5000 K, held it at 3200 K for 4.5 ps, cooled it to 1400 K in 9 ps and then to 100 K, and relaxed it. r²SCAN at 500 eV (PAW, Γ point, dipole correction) then relaxed it for up to 12 steps, towards 0.12 eV/Å. Atoms tagged 0 stayed where the potentials put them, and those tagged 2 moved as one body. The undoped stacks' and crystalline oxides' values were calculated beforehand in the DFT code, with the same PAW files. A threshold shift is the vacuum step of a blank, which is the same stack with a layer of HfO₂, less this stack's.", "check_against_measurements": "This method missed its check: for six elements, differences between mean shifts were 0.32 V off, where 0.25 was allowed and predicting no change gives 0.44. That supports a large change's direction, and not its size. The other quantities are unchecked. No measured shift was compared for B. No measured shift was compared for Li.", "limits": "There is no silicon channel, gate metal or fixed charge, and the layer was put at the interface by hand. The potentials have no explicit long-range electrostatics. PET-MAD's energies favour large dipoles more than r²SCAN's do, so it probably exaggerates differences between layers. The slab's free faces can set its gap. The melt's height is fixed by an assumed volume for each oxide, which the added thickness mostly repeats.", "note": "This is one small glass. Its step scatters from glass to glass by 0.6 to 1.2 V, depending on the layer, so only the mean of many is a prediction. A state's shares are as the DFT code divides it among the atoms, and another division would give other shares.", "zero_of_the_shifts": "The blank only adds HfO₂ to HfO₂, which should shift nothing, yet its vacuum step lies 0.26 ± 0.05 V from that of the stack with no layer, for an unknown cause. So the zero of these shifts is unsure by about that much, and those from the blank were mostly more negative than the measured ones.", "threshold_shift_of_all_cells_V": {"mean": -0.619, "standard_error": 0.096, "cells": 128, "mean_from_the_stack_with_no_layer": -0.355}, "r2SCAN": {"vacuum_step_hafnia_less_silica_eV": -1.184, "slab_gap_eV": 4.081, "highest_filled_state_shares": {"Si": 0.0, "O": 0.93, "Hf": 0.06, "B": 0.0, "Li": 0.0}, "lowest_empty_state_shares": {"Si": 0.0, "O": 0.38, "Hf": 0.61, "B": 0.01, "Li": 0.0}, "threshold_shift_V": -0.432, "largest_force_left_eV_per_angstrom": 0.109, "dopants": {"B": {"effective_coordination_number": 2.94, "oxygen_bond_angstrom": 1.37, "share_of_its_oxygens_on_Si": 0.31, "share_of_its_oxygens_on_Hf": 0.56}, "Li": {"effective_coordination_number": 3.36, "oxygen_bond_angstrom": 1.95, "share_of_its_oxygens_on_Si": 0.14, "share_of_its_oxygens_on_Hf": 1.0}}, "Si_O_Si_bridges": 43, "oxygens_on_one_Si": 10, "O_O_bonds": 0}, "structure_from_the_learned_potentials": {"cell_angstrom": [10.5, 10.5, 28.0], "elements": "Si O Si O O O O O O Si O O O O Si Si O Si O Si O O O O Si O Si Si O O Si O O Si Si Si O O O Si O Si O O O Si Si Si Si O O O O O O O O O O O Si Si O O Si O O Si O O O O Hf O O O O O O O O O O O Hf Hf Hf O Hf O O O O O Hf Hf O O Hf O Hf O O O Hf O O O O Hf Hf O O Hf O O O O Hf Hf O O Hf Hf O O Hf O O Hf O O O Hf Hf O O O Hf O Hf O Hf O O B Li B B O O B O O B Li O O O O B O", "tags": "111010101100101011100001100001100000100110101101111001101110001000011100111121222112111212221112212122221211222122212111211211122111122112212222111111111111111111", "positions_angstrom": [[4.859, 9.496, 13.052], [0.064, 1.0, 10.137], [2.422, 8.739, 11.389], [9.895, 1.526, 6.001], [7.589, 2.26, 12.427], [2.95, 8.216, 5.279], [3.633, 8.61, 12.423], [3.954, 6.67, 8.703], [9.772, 3.382, 11.618], [0.242, 0.558, 11.679], [7.539, 0.433, 5.232], [5.524, 9.154, 5.204], [3.747, 6.825, 15.767], [8.316, 4.594, 7.644], [6.762, 8.915, 10.695], [4.426, 3.384, 8.526], [7.403, 0.059, 14.126], [7.243, 4.475, 8.828], [2.115, 2.529, 10.172], [0.412, 2.685, 6.544], [1.203, 8.597, 7.19], [1.874, 0.763, 8.168], [1.94, 2.366, 6.127], [7.334, 5.904, 9.583], [8.124, 6.221, 10.962], [10.326, 4.081, 5.979], [7.068, 9.426, 5.674], [8.041, 10.284, 8.273], [0.317, 2.795, 8.172], [5.636, 8.33, 9.71], [3.766, 1.966, 13.467], [9.375, 7.399, 7.224], [2.1, 6.208, 6.773], [9.219, 7.242, 5.607], [4.06, 9.236, 5.933], [2.875, 1.327, 6.978], [9.233, 1.63, 14.495], [3.12, 4.274, 8.198], [8.546, 5.795, 5.282], [8.143, 3.481, 11.513], [5.252, 8.798, 14.439], [1.636, 7.568, 6.0], [7.691, 7.727, 11.33], [5.764, 4.244, 8.173], [7.662, 3.356, 9.959], [8.304, 1.042, 13.254], [8.265, 1.59, 6.109], [4.229, 8.246, 8.952], [0.561, 6.829, 10.312], [4.448, 3.003, 10.104], [7.632, 9.989, 9.81], [0.289, 7.352, 5.074], [3.415, 0.221, 5.934], [9.741, 6.095, 10.857], [3.049, 8.896, 9.881], [9.588, 9.929, 7.938], [7.725, 4.998, 11.991], [6.061, 9.598, 11.955], [9.287, 0.169, 12.256], [7.849, 1.303, 7.688], [10.303, 8.498, 7.987], [2.657, 5.803, 8.248], [1.429, 5.906, 9.31], [7.112, 9.356, 7.306], [8.732, 4.411, 6.1], [4.313, 8.902, 7.484], [8.168, 8.371, 5.072], [1.087, 1.78, 9.167], [1.436, 9.985, 11.774], [0.013, 8.138, 9.528], [4.19, 2.051, 7.624], [7.878, 3.098, 5.608], [4.476, 8.67, 16.392], [4.401, 8.23, 18.54], [0.924, 8.458, 19.058], [0.584, 5.904, 19.2], [0.772, 4.274, 22.927], [5.557, 2.537, 17.243], [4.273, 4.275, 22.927], [0.773, 9.524, 22.927], [9.525, 1.865, 20.918], [4.174, 0.927, 19.222], [7.969, 0.589, 19.356], [7.773, 9.523, 22.926], [8.449, 10.358, 15.849], [2.36, 1.989, 18.844], [5.968, 6.78, 18.607], [4.274, 9.523, 22.927], [2.646, 7.284, 18.688], [6.024, 9.84, 21.107], [6.022, 1.867, 20.918], [9.524, 9.84, 21.106], [0.289, 10.084, 15.489], [9.711, 1.209, 17.035], [0.337, 4.737, 17.501], [2.523, 8.373, 22.498], [4.27, 7.083, 22.865], [7.432, 2.955, 18.857], [9.524, 3.124, 22.5], [6.204, 7.689, 16.867], [4.274, 5.708, 21.397], [7.776, 4.274, 22.928], [7.776, 7.082, 22.868], [4.275, 1.833, 22.874], [9.692, 7.396, 18.928], [2.523, 4.592, 21.109], [8.585, 8.245, 15.356], [0.622, 3.207, 18.747], [9.524, 4.588, 21.105], [6.024, 3.123, 22.5], [9.524, 8.372, 22.498], [7.877, 6.569, 19.284], [0.774, 7.082, 22.871], [4.275, 0.461, 21.402], [2.518, 7.119, 20.913], [2.416, 8.707, 17.087], [0.774, 1.833, 22.873], [4.278, 0.5, 13.084], [3.966, 2.006, 16.206], [0.878, 9.887, 17.508], [2.525, 1.871, 20.919], [4.751, 2.708, 14.486], [9.328, 2.058, 18.811], [2.524, 3.125, 22.502], [0.73, 0.645, 19.237], [6.996, 0.138, 17.046], [0.63, 1.508, 15.27], [6.025, 4.591, 21.109], [6.024, 7.116, 20.915], [6.133, 1.213, 18.525], [6.545, 4.943, 17.814], [4.204, 5.799, 19.213], [8.903, 4.125, 17.652], [7.775, 0.458, 21.4], [0.773, 5.71, 21.397], [1.915, 1.132, 16.98], [3.134, 3.302, 17.616], [7.774, 1.832, 22.869], [0.775, 0.46, 21.4], [9.736, 6.629, 16.911], [7.776, 5.707, 21.398], [9.527, 7.116, 20.915], [6.024, 8.373, 22.497], [2.525, 9.844, 21.11], [0.694, 1.827, 12.671], [0.236, 3.135, 12.537], [6.79, 7.738, 14.992], [1.21, 4.431, 14.576], [9.236, 7.827, 16.431], [3.348, 2.784, 12.155], [2.489, 1.779, 14.516], [3.305, 2.747, 10.808], [2.111, 5.425, 14.735], [4.387, 0.139, 16.43], [7.553, 4.089, 18.052], [4.766, 4.166, 18.047], [0.683, 3.738, 15.675], [2.021, 5.939, 17.088], [1.526, 7.385, 11.48], [9.402, 8.879, 17.434], [2.665, 6.076, 15.843], [0.757, 4.119, 13.32]]}, "structure_after_r2SCAN": {"cell_angstrom": [10.5, 10.5, 28.0], "elements": "Si O Si O O O O O O Si O O O O Si Si O Si O Si O O O O Si O Si Si O O Si O O Si Si Si O O O Si O Si O O O Si Si Si Si O O O O O O O O O O O Si Si O O Si O O Si O O O O Hf O O O O O O O O O O O Hf Hf Hf O Hf O O O O O Hf Hf O O Hf O Hf O O O Hf O O O O Hf Hf O O Hf O O O O Hf Hf O O Hf Hf O O Hf O O Hf O O O Hf Hf O O O Hf O Hf O Hf O O B Li B B O O B O O B Li O O O O B O", "tags": "111010101100101011100001100001100000100110101101111001101110001000011100111121222112111212221112212122221211222122212111211211122111122112212222111111111111111111", "positions_angstrom": [[4.844, 9.579, 13.038], [0.06, 1.019, 10.143], [2.414, 8.756, 11.388], [9.895, 1.526, 6.001], [7.588, 2.318, 12.424], [2.95, 8.216, 5.279], [3.631, 8.666, 12.42], [3.954, 6.67, 8.703], [9.786, 3.434, 11.64], [0.242, 0.592, 11.69], [7.539, 0.433, 5.232], [5.524, 9.154, 5.204], [3.734, 6.954, 15.779], [8.316, 4.594, 7.644], [6.751, 8.945, 10.7], [4.426, 3.384, 8.526], [7.403, 0.172, 14.164], [7.243, 4.493, 8.827], [2.119, 2.534, 10.175], [0.412, 2.685, 6.544], [1.203, 8.597, 7.19], [1.874, 0.763, 8.168], [1.94, 2.366, 6.127], [7.332, 5.931, 9.569], [8.118, 6.253, 10.951], [10.326, 4.081, 5.979], [7.068, 9.426, 5.674], [8.041, 10.284, 8.273], [0.317, 2.795, 8.172], [5.621, 8.356, 9.721], [3.776, 2.052, 13.463], [9.375, 7.399, 7.224], [2.1, 6.208, 6.773], [9.219, 7.242, 5.607], [4.06, 9.236, 5.933], [2.875, 1.327, 6.978], [9.252, 1.748, 14.484], [3.12, 4.274, 8.198], [8.546, 5.795, 5.282], [8.159, 3.529, 11.514], [5.238, 8.92, 14.442], [1.636, 7.568, 6.0], [7.674, 7.753, 11.33], [5.764, 4.244, 8.173], [7.681, 3.391, 9.961], [8.311, 1.126, 13.271], [8.265, 1.59, 6.109], [4.222, 8.248, 8.954], [0.567, 6.839, 10.311], [4.451, 3.009, 10.104], [7.633, 9.998, 9.809], [0.289, 7.352, 5.074], [3.415, 0.221, 5.934], [9.736, 6.122, 10.851], [3.035, 8.897, 9.874], [9.588, 9.929, 7.938], [7.725, 5.04, 11.986], [6.057, 9.654, 11.951], [9.289, 0.229, 12.288], [7.849, 1.303, 7.688], [10.303, 8.498, 7.987], [2.657, 5.803, 8.248], [1.429, 5.911, 9.309], [7.112, 9.356, 7.306], [8.732, 4.411, 6.1], [4.313, 8.902, 7.484], [8.168, 8.371, 5.072], [1.091, 1.786, 9.171], [1.412, 9.99, 11.768], [0.022, 8.147, 9.526], [4.19, 2.051, 7.624], [7.878, 3.098, 5.608], [4.478, 8.799, 16.393], [4.406, 8.399, 18.546], [0.936, 8.652, 19.094], [0.591, 6.104, 19.223], [0.779, 4.5, 22.954], [5.584, 2.68, 17.236], [4.281, 4.5, 22.954], [0.78, 9.749, 22.954], [9.532, 2.091, 20.945], [4.186, 1.135, 19.238], [7.994, 0.773, 19.383], [7.781, 9.748, 22.954], [8.471, 10.511, 15.885], [2.374, 2.196, 18.858], [5.976, 6.953, 18.628], [4.282, 9.749, 22.954], [2.645, 7.46, 18.706], [6.032, 10.066, 21.134], [6.029, 2.093, 20.945], [9.532, 10.066, 21.134], [0.318, 10.252, 15.529], [9.716, 1.389, 17.05], [0.322, 4.918, 17.528], [2.53, 8.598, 22.525], [4.278, 7.309, 22.892], [7.43, 3.102, 18.866], [9.532, 3.349, 22.527], [6.21, 7.831, 16.872], [4.281, 5.934, 21.424], [7.783, 4.499, 22.955], [7.783, 7.307, 22.895], [4.282, 2.059, 22.901], [9.698, 7.597, 18.96], [2.531, 4.818, 21.136], [8.597, 8.397, 15.373], [0.64, 3.402, 18.773], [9.532, 4.813, 21.132], [6.031, 3.348, 22.528], [9.532, 8.598, 22.526], [7.883, 6.767, 19.306], [0.781, 7.307, 22.898], [4.282, 0.687, 21.429], [2.525, 7.344, 20.941], [2.426, 8.871, 17.106], [0.782, 2.058, 22.9], [4.247, 0.58, 13.04], [3.992, 2.133, 16.212], [0.91, 10.065, 17.54], [2.533, 2.096, 20.946], [4.788, 2.776, 14.466], [9.349, 2.236, 18.83], [2.531, 3.35, 22.529], [0.74, 0.849, 19.258], [7.021, 0.266, 17.082], [0.64, 1.666, 15.284], [6.032, 4.816, 21.136], [6.032, 7.342, 20.942], [6.151, 1.372, 18.535], [6.551, 5.109, 17.859], [4.198, 5.986, 19.227], [8.904, 4.294, 17.696], [7.782, 0.684, 21.427], [0.781, 5.936, 21.425], [1.94, 1.308, 17.002], [3.162, 3.473, 17.611], [7.781, 2.057, 22.896], [0.783, 0.686, 21.428], [9.726, 6.791, 16.937], [7.783, 5.933, 21.425], [9.534, 7.341, 20.943], [6.031, 8.599, 22.524], [2.532, 10.07, 21.137], [0.722, 1.868, 12.657], [0.256, 3.177, 12.552], [6.804, 7.87, 15.014], [1.201, 4.538, 14.604], [9.246, 7.986, 16.451], [3.342, 2.876, 12.157], [2.508, 1.897, 14.524], [3.304, 2.783, 10.811], [2.097, 5.543, 14.746], [4.406, 0.271, 16.442], [7.552, 4.246, 18.084], [4.784, 4.334, 18.032], [0.671, 3.881, 15.719], [1.99, 6.117, 17.089], [1.537, 7.388, 11.48], [9.437, 9.05, 17.438], [2.641, 6.216, 15.85], [0.771, 4.146, 13.362]]}, "run_times": ["melt and quench of 2 cells with the learned potential PET-MAD, 64 runs (162 atoms): 2,270 to 5,914 s each on 4 vCPUs (AMD EPYC, Intel Xeon).", "r²SCAN relaxation, 128 runs (162 atoms): 100 to 643 s each on 16 vCPUs (AMD EPYC, Intel Xeon).", "HSE06 single point, 4 runs (162 atoms): 391 to 588 s each on 16 vCPUs (AMD EPYC)."]}